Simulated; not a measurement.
{"formula": "Pd4BiSb", "space_group": "C2/m", "property": "orbital make-up of the electronic states", "method": {"name": "r²SCAN, with Löwdin's projections of the states", "program": "our DFT code", "known_error": "In our tests on 61 crystals, our DFT code and VASP agreed within 0.05 eV on a centre and 1 point on a share nine times in ten, but another choice of orbitals often changes a share by 10 to 60% of itself, and typically moves a centre by 0.1 eV, or by 0.3 for an early metal's d and 0.7 for a metal's p."}, "notes": ["Our DFT code projects the states on free atoms' orbitals, made orthogonal by Löwdin's method, and our own script averages over energy, so counts and shares are approximate.", "A shell's centre is the mean energy of the middle 80% of its filled states, over all its element's atoms, and its marks are the means around their 10% and 90% points. Its count includes its share of the bonds, so a formally empty shell has one too.", "Energies are from the Fermi level, and states are counted down to −12 eV, or −17 for Bi 6s, Bi 6p, Sb 5s and Sb 5p. A shell may have gaps between its marks, so its centre is a mean and needn't be a level. Weight in a distant band can pull a mark far out, and the centre too.", "Densities of states are of both spins, and are converged to about 5%, except beside narrow peaks and in dips. Those at the Fermi level are averaged over about 0.1 eV, so beside a steep edge they take in its tail.", "The rest of the states lies in shells that aren't named, such as most elements' outer s, or in no orbital, as between the atoms. Most metals' empty p shells aren't projected on, so their neighbours' counts and shares take in part of that weight.", "These states are calculated without spin–orbit coupling, which would split Bi 6p and Sb 5p."], "structure": {"cell": {"a": 9.127, "b": 3.622, "c": 7.021, "beta": 111.92}, "sites": [["Pd", "4i", 0.3267, 0, 0.1795], ["Pd", "4i", 0.3383, 0, 0.651], ["Bi", "2a", 0, 0, 0], ["Sb", "2c", 0, 0, 0.5]], "relaxed_in": "r²SCAN", "starting_structure": "a calculated one from the Alexandria database"}, "values": {"filled_shells": {"Pd 4d": {"electrons_per_atom": 9.4, "centre_eV": -2.81, "lower_mark_eV": -4.7, "upper_mark_eV": -1.3}, "Bi 6s": {"electrons_per_atom": 1.8, "centre_eV": -11.09, "lower_mark_eV": -12.5, "upper_mark_eV": -3.0}, "Bi 6p": {"electrons_per_atom": 3.1, "centre_eV": -3.9, "lower_mark_eV": -6.0, "upper_mark_eV": -0.8}, "Sb 5s": {"electrons_per_atom": 1.6, "centre_eV": -9.8, "lower_mark_eV": -11.4, "upper_mark_eV": -2.1}, "Sb 5p": {"electrons_per_atom": 3.2, "centre_eV": -4.31, "lower_mark_eV": -6.2, "upper_mark_eV": -0.8}}, "states_at_the_fermi_level_per_eV_per_atom": 0.39, "mean_states_per_eV_per_atom_in_ranges_from_the_fermi_level": {"−1.5 to 0 eV": 0.85, "−0.3 to 0 eV": 0.37, "0 to 0.3 eV": 0.39, "0 to 1.5 eV": 0.36}, "shares_at_the_fermi_level_percent": {"Pd 4d": 42, "Bi 6p": 19, "Sb 5p": 17, "Sb 5s": 5, "Bi 6s": 2, "the rest": 14}, "states_at_the_fermi_level_per_eV_per_atom_of_its_element": {"Pd 4d": 0.24, "Bi 6s": 0.057, "Bi 6p": 0.45, "Sb 5s": 0.11, "Sb 5p": 0.4}}, "ground_state": {"method": "r²SCAN", "program": "our DFT code", "energy_above_hull_meV_per_atom": 81, "magnetic_order": "none"}, "notes_on_the_results": {"notes": ["Within 1.5 eV of the Fermi level the density of states, per eV and atom and averaged over about 0.1 eV, is highest (2.38) at the lower end of that range. Within 1.5 eV of the Fermi level it is lowest (0.33) at +1.00 eV."]}, "run_times": {"this_property": ["Our DFT code, r²SCAN single point with density of states (6 atoms, 726 k-points, 4,000-point k-mesh for the density of states): 42 s on 16 vCPUs (Intel Xeon)."]}}